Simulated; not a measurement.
{"formula": "V(SO4)2", "space_group": "P1", "property": "orbital make-up of the electronic states", "method": {"name": "r²SCAN+U (U = 1 eV on V), with Löwdin's projections of the states", "program": "our DFT code", "known_error": "In our tests on eleven compounds of Cr to Ni, VASP's U, which acts on other orbitals than our DFT code's, gave the d states 1 to 9 points more of the valence edge, in one made the lowest empty state another band's, and moved the d states' centre up by up to 0.4 eV and the anion's p down by up to 0.6 in the five where those were compared, while another choice of orbitals often changes a share by 10 to 60% of itself."}, "notes": ["Our DFT code projects the states on free atoms' orbitals, made orthogonal by Löwdin's method, and our own script averages over energy, so counts and shares are approximate.", "A shell's centre is the mean energy of the middle 80% of its filled states, over all its element's atoms, and its marks are the means around their 10% and 90% points. Its count includes its share of the bonds, so a formally empty shell has one too.", "What a shell has below the lowest energy that is counted, as in the 2s bands of N, O and F, is left out, so its count can be short.", "Energies are from the valence-band top, and states are counted down to −12 eV. A shell may have gaps between its marks, so its centre is a mean and needn't be a level. Weight in a distant band can pull a mark far out, and the centre too.", "The U lowers the filled states of the shell that it acts on and raises the empty ones, so these figures depend on its size.", "The shares of the highest filled and the lowest empty state are means over any states that are degenerate with them. Those within 0.3 eV can differ, since a flatter band nearby can outweigh that state.", "The rest of the states lies in shells that aren't named, such as most elements' outer s, or in no orbital, as between the atoms. Most metals' empty p shells aren't projected on, so their neighbours' counts and shares take in part of that weight.", "The remaining notes are on the crystal's structure and ground state.", "r²SCAN+U can choose the wrong magnetic order, or give one to a crystal that really has none.", "A U can give moments to a compound with one d electron that really has none, as it does the metal SrVO₃, and VO₂, whose ions really pair.", "With a U, an order of the d orbitals can distort a crystal far more than it really does."], "caution": "The crystal's structure or ground state is in some doubt; see the notes after the results.", "values": {"filled_shells": {"V 3d": {"electrons_per_atom": 2.9, "centre_eV": -3.71, "lower_mark_eV": -8.8, "upper_mark_eV": -0.3}, "S 3p": {"electrons_per_atom": 1.2, "centre_eV": -6.91, "lower_mark_eV": -8.7, "upper_mark_eV": -3.2}, "O 2p": {"electrons_per_atom": 4.8, "centre_eV": -3.79, "lower_mark_eV": -8.2, "upper_mark_eV": -1.1}}, "shares_within_0.3_eV_of_the_valence_band_top_percent": {"V 3d": 52, "O 2p": 44, "the rest": 3}, "shares_within_0.3_eV_of_the_conduction_band_bottom_percent": {"V 3d": 74, "O 2p": 23, "S 3p": 1, "the rest": 2}, "shares_of_the_highest_filled_state_percent": {"V 3d": 51, "O 2p": 46, "the rest": 3}, "shares_of_the_lowest_empty_state_percent": {"V 3d": 76, "O 2p": 20, "S 3p": 1, "the rest": 3}, "other_spins_edge_below_the_valence_band_top_eV": 0.78, "other_spins_edge_above_the_conduction_band_bottom_eV": 0.91, "top_and_bottom_have_opposite_spins": false}, "structure": {"cell": {"a": 8.161, "b": 8.216, "c": 8.699, "alpha": 117.21, "beta": 90.6, "gamma": 119.67}, "sites": [["V", "1a", 0, 0, 0], ["V", "1a", 0.1926, 0.4248, 0.6232], ["V", "1a", 0.4939, 0.9918, 0.4883], ["S", "1a", 0.1074, 0.4914, 0.3037], ["S", "1a", 0.3066, 0.2103, 0.8011], ["S", "1a", 0.3687, 0.1959, 0.3062], ["S", "1a", 0.5879, 0.9146, 0.8116], ["S", "1a", 0.8207, 0.9457, 0.3181], ["S", "1a", 0.8854, 0.5031, 0.818], ["O", "1a", 0.0828, 0.5624, 0.7806], ["O", "1a", 0.1383, 0.3233, 0.1671], ["O", "1a", 0.1564, 0.055, 0.8521], ["O", "1a", 0.1916, 0.0081, 0.1381], ["O", "1a", 0.1973, 0.2925, 0.7522], ["O", "1a", 0.2001, 0.5433, 0.4879], ["O", "1a", 0.2446, 0.7014, 0.3137], ["O", "1a", 0.2897, 0.2608, 0.4588], ["O", "1a", 0.322, 0.0609, 0.6314], ["O", "1a", 0.4491, 0.0789, 0.3386], ["O", "1a", 0.474, 0.6772, 0.7536], ["O", "1a", 0.4859, 0.3873, 0.9435], ["O", "1a", 0.5126, 0.37, 0.2885], ["O", "1a", 0.5255, 0.0385, 0.9382], ["O", "1a", 0.5589, 0.9151, 0.6351], ["O", "1a", 0.6109, 0.8628, 0.3151], ["O", "1a", 0.722, 0.3041, 0.6504], ["O", "1a", 0.8004, 0.0025, 0.8658], ["O", "1a", 0.8334, 0.9501, 0.1457], ["O", "1a", 0.8674, 0.6859, 0.8388], ["O", "1a", 0.8847, 0.484, 0.9718], ["O", "1a", 0.8868, 0.8229, 0.3344], ["O", "1a", 0.9074, 0.4221, 0.2791], ["O", "1a", 0.9323, 0.184, 0.469]], "relaxed_in": "r²SCAN+U (U = 1 eV on V)", "starting_structure": "a calculated one from the Materials Project"}, "ground_state": {"method": "r²SCAN+U", "program": "our DFT code", "energy_above_hull_meV_per_atom": 18, "magnetic_order": "ferromagnetic", "kind_of_order_is_decided_in_this_method": false}, "notes_on_the_results": {"notes": ["The remaining notes are on the crystal's structure and ground state.", "The crystal's relaxation began in space group R3 with 33 atoms in the primitive cell, and didn't keep that symmetry.", "The crystal lies 18 meV per atom above another structure of this formula, one from the Materials Project in space group Pbca.", "The magnetic order is undecided, since the lowest states are too close to rank with confidence.", "The gap depends on the order: in r²SCAN+U and on the same k-points, another state, with opposed spins and no net moment, has a gap that is 0.11 eV wider.", "The electrons with a U may settle in several states, and this is the lowest that a search found in this cell."]}, "run_times": {"this_property": ["Our DFT code, r²SCAN+U single point with density of states (33 atoms, 100 k-points, 576-point k-mesh for the density of states, spin-polarised): 11 min on 16 vCPUs (AMD EPYC)."]}}